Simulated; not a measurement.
{"formula": "In3GaO6", "space_group": "Ia-3", "property": "point defect", "of": {"defect": "O vacancy"}, "method": {"name": "r²SCAN supercell at one k-point, searched from several starting structures in PBEsol, corrected for its size, and set against HSE06's band edges", "program": "VASP 6.6.1, with our DFT code for the band edges and the permittivity, and pydefect 0.10.1 for the correction", "known_error": "Seven anion vacancies' levels were 0.6 eV from measured ones on average; formation energies were 0.5 eV off for Schottky and Frenkel pairs, nearly all in halides, and a like calculation of neutral oxygen vacancies was 0.8 eV off."}, "notes": ["Charges from +2 to 0 were calculated, in a supercell of 80 atoms whose images lie 9.9 Å apart. There, at one mean-value k-point, away from Γ, VASP relaxed seven defect structures with PBEsol, and then, with r²SCAN, the best at each charge that the defect held. A relaxation stops, often at its first step in the second functional, once it is predicted to gain under 4 meV more in the first or 8 meV in the second, and that gain is counted. One that runs out of steps may have up to 50 meV left. The size correction (after Kumagai and Oba) uses a static permittivity of 11.2.", "The remaining notes are on the crystal's structure and ground state.", "The gap of an oxide of Zn, Cd, In or tetravalent Sn in r²SCAN is often half the real one."], "caution": "Some of these results are doubtful; see the notes after them.", "structure": {"cell": {"a": 9.935}, "sites": [["In", "24d", 0.2864, 0, 0.25], ["Ga", "8a", 0, 0, 0], ["O", "48e", 0.0868, 0.1331, 0.6291]], "relaxed_in": "r²SCAN", "starting_structure": "an ordered model of a disordered alloy, made by putting other elements into a structure from the Materials Project or the Crystallography Open Database and relaxing it with the learned potential PET-OMat"}, "values": {"host_band_gap_eV": 2.75, "stable_charges": [2, 1, 0], "further_charges_may_be_stable": true, "transition_levels": [{"charges": "+2/+1", "above_valence_band_eV": 2.43, "below_conduction_band_eV": 0.32}, {"charges": "+1/0", "above_valence_band_eV": 2.55, "below_conduction_band_eV": 0.2}], "formation_energy_with_fermi_level_at_valence_band_top_eV": {"+2": -3.94, "+1": -1.52, "0": 1.03}, "formation_energy_with_fermi_level_in_mid_gap_eV": -1.2, "growth_for_these_energies": {"favours_the_defect": "most", "chemical_potentials_from_elements_at_0_K_eV": {"O": -3.07}, "in_equilibrium_with": ["the phases into which the crystal would decompose, in its place", "solid InGaO₃ from the Materials Project", "solid InO from Alexandria"]}, "opposite_growth": {"chemical_potentials_from_elements_at_0_K_eV": {"O": -1.1}, "in_equilibrium_with": ["the phases into which the crystal would decompose, in its place", "O₂ gas at 1000 K and 1 bar"], "adds_to_formation_energy_eV": 1.96}, "unpaired_electrons": {"+2": 0, "+1": 1, "0": 0}, "capture_of_a_carrier": {"charge_before": 1, "captures": "hole", "zero_phonon_line_eV": 2.43, "relaxation_energy_eV": 0.75, "mean_phonon_energy_meV": 42, "huang_rhys_factor": 17.8, "classical_barrier_to_nonradiative_capture_eV": 0.93, "emission_peak_if_radiative_eV": 1.67, "emission_width_at_300_K_eV": 0.51}}, "ground_state": {"method": "r²SCAN", "program": "our DFT code", "energy_above_hull_meV_per_atom": 39, "magnetic_order": "none"}, "notes_on_the_results": {"notes": ["Aligned by the mean electrostatic potential, HSE06's valence-band top lies 0.74 eV below r²SCAN's, and its conduction-band bottom 0.23 eV above r²SCAN's, whose gap is 1.78 eV with the supercell's settings. Unless it is said below, a deep level stays put while those edges move, so its depth changes by that edge's shift.", "At a charge of +2, its nearest Ga (at first 2.03 Å away) moves about 0.3 Å outwards, and its 3 nearest In (at first 2.13 to 2.22 Å away) move about 0.2 Å outwards. At a charge of +1, with one unpaired electron and 43% of the atoms' spin on two In and three O, its nearest Ga (at first 2.03 Å away) moves about 0.25 Å outwards, and its 3 nearest In (at first 2.13 to 2.22 Å away) move about 0.05 Å outwards. At a charge of 0, its nearest Ga (at first 2.03 Å away) moves about 0.2 Å outwards, and its 3 nearest In (at first 2.13 to 2.22 Å away) move about 0.05 Å inwards.", "These energies put the crystal 39 meV per atom above its competing phases of other formulas, so it is taken as level with them, which narrows the chemical potentials' range or fixes them.", "At a charge of +1 the defect can capture a hole from the valence-band top, which frees 2.43 eV. The atoms then move, by 2.8 amu^½ Å in mass-weighted distance, and give 0.75 eV to phonons, so the emission peaks at 1.67 eV. Of that relaxation, 0.29 eV is the correction for the cell's size, mostly for the ions' polarisation beyond it. The motion and its forces are only those within the cell. By the forces that set off that motion, the phonons' mean energy is 42 meV, and so the Huang–Rhys factor is 18. That makes the band 0.42 eV wide at half its height in the cold, and 0.51 eV at 300 K. The two states' parabolas cross 0.93 eV up, which is the classical barrier to capture without light. Any error in HSE06's gap passes into these energies. Stiff modes rule the phonons' mean energy, so the Huang–Rhys factor is a lower bound. The hole is taken from its band's edge, though by this method it first traps itself in this crystal, by 0.35 eV, which would lower the zero-phonon line by as much. In our tests in GaN, this method's emission peaks were 0.15 to 0.9 eV too low.", "No run was made at a negative charge, since the search stops where PBEsol shows no level of the defect's own for more electrons, so such a state isn't ruled out.", "O₂ is taken as no richer than at 1000 K and 1 bar, and all else is at 0 K. With the Fermi level less than 1.97 eV above the valence-band top its energy is below zero, so it would form until it had pushed the Fermi level back.", "The charge +1 is stable by only 0.06 eV, which is within this method's error, so it may not be stable at all. HSE06 often makes so wide a gap too narrow, by a few tenths of an eV or, in the widest, by over 2 eV, so levels may lie further from one edge or both than is given, and one just inside the true gap may be missed. The edges' error also passes into the formation energies of charged states, and of those with a shallow or localised carrier.", "The remaining notes are on the crystal's structure and ground state.", "Another structure of this formula, one from Alexandria in space group R-3, lies 19 meV per atom below the crystal."]}, "run_times": {"this_property": ["Our DFT code, r²SCAN single point (40 atoms, 3×3×3 k-mesh): 15 s on 4 vCPUs (Intel Xeon Platinum 8259CL).", "Our DFT code, HSE06 single point with band energies (40 atoms, 3×3×3 k-mesh, bands at 2 k-points): 2.5 min on 16 vCPUs (AMD EPYC).", "Our DFT code, r²SCAN single point with band energies (40 atoms, 32 k-points, bands at 4 k-points): 28 s on 4 vCPUs (AMD EPYC).", "Our DFT code, r²SCAN DFPT Γ-point phonons, permittivity and Born charges with their ground state (40 atoms, 32 k-points, 32-point k-mesh for the density and further k-points of its own for the field's response): 2.5 min on 16 vCPUs (AMD EPYC).", "pydefect, finite-size charge corrections, 8 runs: 2 to 4 s each on 4 vCPUs (AMD EPYC), summing to 23 s.", "Its runs, timed or not, include those on the perfect crystal, and any on an element, but not those behind its hull of competing phases."]}}